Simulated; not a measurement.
{"formula": "Sr2YbNbO6", "space_group": "P2_1/c", "property": "lattice thermal conductivity", "of": {"temperature_K": 300}, "method": {"name": "the phonons' Boltzmann equation with three-phonon, four-phonon and isotope scattering but none by spins, and wave-like tunnelling between branches, on forces from r²SCAN", "program": "The DFT code, phono3py 4.13 and FourPhonon 1.3, with our own scripts for the force constants", "known_error": "In our test of r²SCAN near 300 K on 44 crystals that are bonded in three dimensions, it lay typically 13% above single crystals' measured values and 50% above polycrystals', and one in ten was off by a factor of 2. None of those was a metal or a magnet, or held hydrogen."}, "notes": ["The conductivity is a mean over directions, for the perfect lattice as it is at 0 K, whether or not that survives to this temperature.", "The force constants were fitted to the forces in 36 randomly displaced supercells, with Born charges found by perturbation theory with PBEsol+U, on the crystal as relaxed in that, with a U of 5.4 eV on Yb.", "The forces are those of the antiferromagnetic state that was calculated, at 0 K. Heat that the spins carry is left out, and so is their scattering of phonons. That scattering would lower the lattice's part, above all where the spins are disordered. In our test at 300 K, MnF₂, MnO and MnTe, and NiO and Fe₂O₃ with a U, came out at 0.7 to 1.4 times their measured conductivities, but Cr₂O₃ at 3.4 times.", "The strongest bonds set the cubic forces' share, which says little of a loosely held atom.", "The carriers' medians are weighted by the heat that each mode carries, and that of the free path needn't be the product of the other two. These medians follow whichever modes still carry the heat, so more scattering can raise them.", "Branches are counted from the lowest at each wavevector.", "The phonons' mesh has 405 wavevectors, and a listed mode's share of the heat is that of all its equivalent wavevectors together. The modes nearest Γ also stand for the longer waves that the mesh misses, so their shares, and those of the lowest frequencies, depend on the mesh.", "Tunnelling between branches is in the conductivity, and is left out of the shares of the heat and of the medians.", "The heat capacity and the diffusivity too are the vibrations' alone.", "Wavevectors q are in the reciprocal axes of the conventional cell.", "The values leave out spin–orbit coupling.", "The remaining notes are on the crystal's structure and ground state.", "r²SCAN binds trivalent Yb too weakly, by about 0.6 eV for each Yb atom beyond its usual error, and divalent YbCl₂ by 0.4, in our tests against measurement. It also puts Yb's filled 4f levels too high, which narrows the gap of a compound of divalent Yb or closes it.", "Beside the open 4f shell of trivalent Ce, Eu or Yb, the gap in r²SCAN usually opens at the 4f levels, and was 4 to 8 times too narrow in our tests on five oxides.", "With spin–orbit coupling a gap in r²SCAN is usually too narrow, so it needn't be nearer the real one than the gap without.", "r²SCAN can choose the wrong magnetic order, or give one to a crystal that really has none."], "caution": "Some of these results are doubtful; see the notes after them.", "structure": {"cell": {"a": 5.787, "b": 5.833, "c": 10.012, "beta": 125.1}, "sites": [["Sr", "4e", 0.2572, 0.0334, 0.7498], ["Yb", "2a", 0, 0, 0], ["Nb", "2d", 0.5, 0, 0.5], ["O", "4e", 0.1865, 0.0221, 0.2631], ["O", "4e", 0.2659, 0.7023, 0.0385], ["O", "4e", 0.3433, 0.226, 0.0429]], "relaxed_in": "r²SCAN", "starting_structure": "a measured one from the Crystallography Open Database"}, "values": {"conductivity_W_per_m_K": 3.1, "conductivity_by_axis_W_per_m_K": {"a": 3.1, "b": 2.9, "c": 3.1}, "principal_conductivities_W_per_m_K": [2.9, 3.0, 3.2], "isotopically_pure_conductivity_W_per_m_K": 3.1, "conductivity_in_100_nm_grains_W_per_m_K": 2.3, "conductivity_by_axis_within_one_100_nm_grain_W_per_m_K": {"a": 2.3, "b": 2.2, "c": 2.3}, "frequency_below_which_heat_is_carried_in_100_nm_grains_cm-1": {"50%": 69, "90%": 189}, "percent_of_heat_by_the_lowest_three_branches_in_100_nm_grains": 57, "lattice_thermal_diffusivity_mm2_per_s": 1.2, "isochoric_heat_capacity_MJ_per_m3_K": 2.47, "heat_carriers": {"median_free_path_nm": 22, "median_speed_km_per_s": 2.8, "median_lifetime_ps": 7.8, "percent_of_heat_capacity_that_carries_half_the_heat": 0.51}, "frequency_below_which_heat_is_carried_cm-1": {"50%": 59, "90%": 157}, "percent_of_heat_by_frequency_cm-1": {"0 to 50": 42, "50 to 75": 24, "75 to 100": 7, "100 to 125": 6, "125 to 150": 10, "150 to 175": 4, "175 to 200": 1, "200 to 225": 1, "225 to 250": 1, "over 250": 5}, "percent_of_heat_by_branch": {"1": 22, "2": 20, "3": 26, "4": 1, "5": 1, "6": 1, "7 to 60": 28}, "modes_that_carry_the_most_heat": [{"branch": 3, "at": "q = (1/9, 0, 0)", "equivalent_wavevectors": 2, "frequency_cm-1": 47, "speed_km_per_s": 5.8, "lifetime_ps": 22, "percent_of_heat": 4.2}, {"branch": 3, "at": "q = (0, 1/9, 0)", "equivalent_wavevectors": 2, "frequency_cm-1": 38, "speed_km_per_s": 5.8, "lifetime_ps": 25, "percent_of_heat": 3.9}, {"branch": 3, "at": "q = (1/9, 0, −1/5)", "equivalent_wavevectors": 2, "frequency_cm-1": 45, "speed_km_per_s": 5.9, "lifetime_ps": 20, "percent_of_heat": 3.6}, {"branch": 3, "at": "q = (0, 1/9, 1/5)", "equivalent_wavevectors": 4, "frequency_cm-1": 63, "speed_km_per_s": 5.8, "lifetime_ps": 11, "percent_of_heat": 3.2}, {"branch": 3, "at": "q = (0, 0, 1/5)", "equivalent_wavevectors": 2, "frequency_cm-1": 51, "speed_km_per_s": 6.0, "lifetime_ps": 15, "percent_of_heat": 3.0}, {"branch": 3, "at": "q = (1/9, 1/9, −1/5)", "equivalent_wavevectors": 4, "frequency_cm-1": 59, "speed_km_per_s": 5.7, "lifetime_ps": 10, "percent_of_heat": 2.9}, {"branch": 3, "at": "q = (1/9, 1/9, 0)", "equivalent_wavevectors": 4, "frequency_cm-1": 62, "speed_km_per_s": 5.7, "lifetime_ps": 7.8, "percent_of_heat": 2.2}, {"branch": 1, "at": "q = (1/9, 1/9, 0)", "equivalent_wavevectors": 4, "frequency_cm-1": 30, "speed_km_per_s": 2.9, "lifetime_ps": 28, "percent_of_heat": 2.0}], "heat_capacity_weighted_anharmonic_linewidth_percent_of_frequency": 3.3, "cubic_forces_at_classical_thermal_displacements_percent_of_harmonic": 16, "four_phonon_percent_of_heat_carrying_phonons_scattering": 9, "tunnelling_percent_of_conductivity": 15}, "ground_state": {"method": "r²SCAN", "program": "dft", "energy_above_hull_meV_per_atom": 0, "magnetic_order": "antiferromagnetic"}, "notes_on_the_results": {"notes": ["The direction of the lowest principal value lies along b.", "The conductivity would be 9% higher without four-phonon scattering, and unchanged in the relaxation-time approximation.", "Our own correction for the longest sound waves, which phono3py's mesh samples poorly, gives 15% of the conductivity.", "The grains' walls are taken to scatter every phonon. The conductivity in grains includes 0.45 W/(m K) of tunnelling, which was calculated again with the walls' scattering added to the modes' widths. The values by axis within one grain include tunnelling.", "Tunnelling isn't calculated again for the mean values without four-phonon scattering and with one isotope of each element, but is held at 0.45 W/(m K).", "By the fitted force constants, the lowest optical mode at Γ is 87 cm⁻¹, with 40% of its kinetic energy on Sr, 40% on Yb and 13% on O; and the lowest mode of the waves that double the cell, at q = (0, 0, 1/2), is 60 cm⁻¹, moving the atoms mostly along a, with 38% of its kinetic energy on Yb, 33% on Sr, 15% on O and 14% on Nb. A mode can be low because its atoms are heavy, so these shares needn't show which atom is held most loosely.", "The fitted force constants give no imaginary phonon.", "Its harmonic spectrum, by frozen waves, isn't settled, since shifts of the atoms by about 0.003 Å changed the energy or the moments by more than harmonic forces allow. So its stability isn't known, and the same may have spoilt the numbers here.", "The remaining notes are on the crystal's structure and ground state.", "The ground state's band edges weren't searched for again with spin–orbit coupling, so its gap with that may be too wide."]}, "run_times": {"this_property": ["Drawing of randomly displaced supercells: 3 s on 4 vCPUs (AMD EPYC).", "r²SCAN single point, 40 runs (spin-polarised): from 68 s (120 atoms, 3 k-points) to 13 min (200 atoms, 9 k-points) on 16 vCPUs (AMD EPYC), summing to 3.2 h.", "PBEsol+U single point, 2 runs (40 atoms, 16 k-points, spin-polarised): 2.5 to 4.0 min each on 4 vCPUs (AMD EPYC).", "PBEsol+U single point (40 atoms, 80 k-points, spin-polarised): 2.7 min on 16 vCPUs (Intel Xeon).", "PBEsol+U search for the lowest filling of the orbitals (40 atoms, 9 k-points, spin-polarised, light settings): 7.5 min on 4 vCPUs (AMD EPYC).", "PBEsol+U relaxation (40 atoms, 16 k-points, spin-polarised, 6 steps): 3.7 min on 16 vCPUs (AMD EPYC).", "PBEsol+U single point with band energies, 2 runs (40 atoms, 80 k-points, spin-polarised): 2.3 min (bands at 46 k-points) and 2.4 min (bands at 56 k-points) on 16 vCPUs (AMD EPYC).", "PBEsol+U DFPT permittivity and Born charges with their ground state (40 atoms, 32 k-points, 128-point k-mesh for the field's response in a reduced basis, spin-polarised): 14 min on 32 vCPUs (Intel Xeon).", "phono3py and FourPhonon, phonon Boltzmann transport with three-phonon scattering and randomly sampled four-phonon processes, after a fit of force constants to given forces (20 atoms, 405 three-phonon q-points): 5.8 min on 16 vCPUs (AMD EPYC).", "Together these used 64 vCPU-hours."]}}